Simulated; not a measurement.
{"formula": "AgI", "space_group": "P6_3mc", "property": "an insulator's gap by GW with its levels iterated, and r²SCAN's screening held", "method": {"name": "evGW₀, starting from the crystal as relaxed in r²SCAN+rVV10", "program": "VASP 6.6.1; our DFT code", "as_run": ["evGW₀, by VASP on top of our DFT code's G₀W₀, on the structure that r²SCAN+rVV10 relaxed in our DFT code, without spin–orbit coupling or phonons. The levels in G are iterated, while the orbitals and the screening stay r²SCAN's."], "by_quantity": ["band gap, least direct gap: evGW₀"], "in_general": "The quasiparticle levels are put back into the Green's function until they reproduce themselves, while the orbitals and the screening stay r²SCAN's. That suits s and p semiconductors, and fails where r²SCAN's bands are poor. Spin–orbit coupling and phonons are left out. On nine simple solids it missed measured gaps, with phonons' effect removed, by 0.1 eV on average and 0.4 at worst. Those tests extrapolated the basis, where this calculation takes our DFT code's correction for it, and their errors needn't hold where compact d or f levels form a band edge. Our DFT code calculates the first step and VASP the further cycles. Our own scripts extrapolate the first step in k-points, apply our DFT code's correction for the incomplete basis, add the cycles' change, and interpolate onto denser bands."}, "notes": ["evGW₀, by VASP on top of our DFT code's G₀W₀, on the structure that r²SCAN+rVV10 relaxed in our DFT code, without spin–orbit coupling or phonons. The levels in G are iterated, while the orbitals and the screening stay r²SCAN's."], "caution": "Some of these results are doubtful; see the notes after them.", "values": {"band_gap_by_evGW₀_in_eV": 3.37, "least_direct_gap_by_evGW₀_in_eV": 3.37}, "structure": {"cell": {"a": 4.605, "c": 7.538}, "sites": [["Ag", "2b", "1/3", "2/3", 0], ["I", "2b", "1/3", "2/3", 0.3742]], "relaxed_in": "r²SCAN+rVV10", "starting_structure": "a measured one from the Crystallography Open Database"}, "notes_on_the_results": {"notes": ["Band gap by evGW₀: 3.37 eV, direct, at Γ.", "Between the two edge states r²SCAN gives a gap of 1.86 eV, one step of GW from it gives 3.14 and evGW₀ gives 3.37.", "One step keeps only the share Z of the correction, 0.78 at the top and 0.82 at the bottom.", "Convergence: the first step is our DFT code's, extrapolated in its k-mesh, and with that program's own correction for its incomplete basis, which VASP's cycles lack. What the cycles add to it is VASP's, on 18 k-points with the screening cut off at 100 eV. The numerical error is about ±0.29 eV, its largest part from the first step. That error's share from the basis isn't measured for this crystal, but is taken as 40% of G₀W₀'s correction for it, and at least 0.25 eV, with more for the cycles.", "The compact d levels of Ag converge very slowly with the basis in GW, so where they form a band edge, the gap rests on our DFT code's correction for that basis, and may be off by a few tenths of an eV. Spin–orbit coupling on I can narrow the gap by tenths of an eV or more where its p or d states form a band edge, above all a degenerate one."], "on_the_method": {"caveats": ["The compact d levels of Ag converge very slowly with the basis in GW, so where they form a band edge, the gap rests on our DFT code's correction for that basis, and may be off by a few tenths of an eV.", "The numerical error is about ±0.29 eV, its largest part from the first step. That error's share from the basis isn't measured for this crystal, but is taken as 40% of G₀W₀'s correction for it, and at least 0.25 eV, with more for the cycles."], "uncertainty_of_the_calculation": {"band gap": "0.29 eV"}}}, "run_times": {"this_calculation": ["Our DFT code, G₀W₀@r²SCAN quasiparticle energies with their ground state, 3 runs (4 atoms, 350 bands, 100 eV screening cutoff): from 28 s (18 k-points) to 4.0 min (100 k-points) on 4 vCPUs (AMD EPYC), summing to 6.6 min.", "Our DFT code, G₀W₀@r²SCAN quasiparticle energies without the basis correction, with their ground state (4 atoms, 100 k-points, 350 bands, 100 eV screening cutoff): 52 s on 4 vCPUs (Intel Xeon).", "Our DFT code, G₀W₀@r²SCAN quasiparticle energies with the basis correction, with their ground state (4 atoms, 100 k-points, 221 bands, 100 eV screening cutoff): 57 s on 4 vCPUs (Intel Xeon).", "Our DFT code, r²SCAN+rVV10 single point with band energies, 2 runs (4 atoms, 75 k-points): 5 s (bands at 4 k-points) and 6 s (bands at 20 k-points) on 4 vCPUs (AMD EPYC)."]}}